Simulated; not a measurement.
{"formula": "Sc4TiAl5", "space_group": "P4/mmm", "property": "magnetic moments under pressure", "method": {"name": "r²SCAN, from cells of slightly less and more volume with the shape and atoms relaxed, at 0 K", "program": "dft", "known_error": "In our tests of r²SCAN on three strongly magnetic metals, the net moment's fall with pressure was within 12% of the measured one in two of them, but three times too small in YFe₂, and in 29 crystals whose d ln m/d ln V was 1 or more, another meta-GGA found no magnetic order in half, and typically differed by a factor of two in the rest."}, "notes": ["The remaining notes are on the crystal's structure and ground state.", "r²SCAN can give a metal moments that are too large, or that the real one lacks, and can choose the wrong order."], "caution": "The crystal's structure or ground state is in some doubt; see the notes after the results.", "values": {"log_moment_slope_with_log_volume": 2.43, "hydrostatic_bulk_modulus_GPa": 84.7}, "structure": {"cell": {"a": 3.368, "c": 16.353}, "sites": [["Sc", "2g", 0, 0, 0.1914], ["Sc", "2g", 0, 0, 0.3969], ["Ti", "1a", 0, 0, 0], ["Al", "1d", 0.5, 0.5, 0.5], ["Al", "2h", 0.5, 0.5, 0.0859], ["Al", "2h", 0.5, 0.5, 0.294]], "relaxed_in": "r²SCAN", "starting_structure": "a calculated one from the Alexandria database"}, "ground_state": {"method": "r²SCAN", "program": "dft", "energy_above_hull_meV_per_atom": 30, "magnetic_order": "antiferromagnetic", "kind_of_order_is_decided_in_this_method": false}, "notes_on_the_results": {"notes": ["With 2% less and more volume (steps of 0.02 in ln V), and the shape and atoms relaxed, in the same magnetic order, the pressure changes by +1.77 and −1.61 GPa, which is a bulk modulus of 84.7 GPa. Each 1% of volume changes a by 0.35% and c by 0.30%.", "The integral of the spin density's size, which is 0.13 μB per atom, changes by −4.65% when squeezed and by +5.08% when stretched, so d ln m/d ln V is 2.43.", "The remaining notes are on the crystal's structure and ground state.", "The magnetic order is undecided, since the lowest states are too close to rank with confidence."]}, "run_times": {"this_property": ["r²SCAN relaxation in a fixed cell, 5 runs (20 atoms, 242 k-points, spin-polarised): from 18 s (1 step) to 41 s (3 steps) on 16 vCPUs, summing to 2.4 min."]}}